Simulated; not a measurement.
{"formula": "SrGaF6", "space_group": "R-3m", "property": "magnetic ordering temperature, exchange couplings and magnons", "method": {"name": "r²SCAN linear response, with a classical Monte Carlo", "program": "The DFT code and UppASD 6.0.2"}, "notes": ["These values belong to the calculated collinear order, which may well not be the real one, and another order would have others.", "The spins are turned slightly, with all the electrons free to relax, and the energy is mapped on E = −Σ J e·e over pairs of unit vectors, so a positive J favours parallel spins.", "The Curie–Weiss temperature is much rougher than an ordering temperature, and can have the wrong sign where couplings compete.", "A coupling's neighbours are the number of such pairs that an atom of its first site has, on average.", "The remaining notes are on the crystal's structure and ground state.", "r²SCAN can give a metal moments that are too large, or that the real one lacks, and can choose the wrong order."], "caution": "Some of these results are doubtful; see the notes after them.", "structure": {"cell": {"a": 7.032, "c": 7.082}, "sites": [["Sr", "3a", 0, 0, 0], ["Ga", "3b", 0, 0, 0.5], ["F", "18h", 0.1216, 0.8784, 0.6639]], "relaxed_in": "r²SCAN", "starting_structure": "a calculated one from the Alexandria database"}, "values": {"curie_temperature_K": 93, "mean_field_temperature_K": 187, "curie_weiss_temperature_K": 187, "model_keeps_the_order": true, "magnon_bandwidth_meV": 1110, "spin_wave_stiffness_meV_Å2": 281, "exchange_stiffness_pJ_per_m": 1.1, "mean_spins_with_what_they_induce_μB": {"F": 0.17}, "chief_couplings": [{"pair": "F–F", "distance_Å": 2.57, "neighbours": 2, "J_meV": 18.1}, {"pair": "F–F", "distance_Å": 2.57, "neighbours": 2, "J_meV": 7.6}, {"pair": "F–F", "distance_Å": 2.64, "neighbours": 1, "J_meV": -0.13}, {"pair": "F–F", "distance_Å": 2.75, "neighbours": 2, "J_meV": 0.7}, {"pair": "F–F", "distance_Å": 3.26, "neighbours": 4, "J_meV": -0.16}, {"pair": "F–F", "distance_Å": 3.64, "neighbours": 2, "J_meV": -2.2}, {"pair": "F–F", "distance_Å": 3.76, "neighbours": 1, "J_meV": 0.9}, {"pair": "F–F", "distance_Å": 4.97, "neighbours": 4, "J_meV": 0.8}]}, "ground_state": {"method": "r²SCAN", "program": "dft", "energy_above_hull_meV_per_atom": 108, "magnetic_order": "ferromagnetic", "kind_of_order_is_decided_in_this_method": false}, "notes_on_the_results": {"notes": ["No d or f shell in it has a moment of over 0.25 μB, so the model takes the atoms with the largest moments for its spins. Such moments needn't act as rigid spins, so its temperatures may be far off.", "An oxide or a halide without a gap is often a false metal, whose couplings can be far from the real crystal's.", "In this calculation it is a metal.", "All of one atom's couplings add up to: F +48.5 meV. The model fades them out between 12 and 24 Å, and each sum is of the faded ones, though the chief couplings are given whole.", "In the model this order is stable against every small turn, so no spiral, canting or other order lies lower.", "Moments this small change their size as they turn, which the model leaves out, so the temperatures may be wrong by a factor of two or more.", "The magnons are from linear spin-wave theory without anisotropy. Their stiffness is the geometric mean of three principal values that run from 46 to 690 meV Å². The higher magnons would be broadened by the electrons' spin flips. The model holds these small moments at a fixed size, so its magnons may be far off.", "The response is on a k-mesh of 1,008 points, with a smearing of 0.1 eV.", "A metal's distant couplings converge slowly. In our test on 142 metals of up to 16 atoms, by the force theorem, a k-mesh 1.5 times as fine, with the couplings faded out by 36 Å, changed the mean-field temperature by a median 1%. It changed those stiffnesses and magnon speeds that we would give as values by a median 3%, and one in ten by over 14%, and it reversed the order's stability against small turns in 9 of the metals.", "The remaining notes are on the crystal's structure and ground state.", "The magnetic order is undecided, since the lowest states are too close to rank with confidence.", "The crystal's carriers and moments are those of holes in its anions' p bands. A functional without exact exchange spreads such holes too far, and so can a hybrid on the same symmetric structure. A real crystal would probably trap them, on single anions or in bonds between two, and not be a magnetic metal."]}, "run_times": {"this_property": ["r²SCAN single point (8 atoms, 175 k-points, spin-polarised, light settings): 5 s on 4 vCPUs (AMD EPYC).", "r²SCAN single point with exchange couplings (8 atoms, 1,008 k-points, spin-polarised): 5.9 min on 4 vCPUs (Intel Xeon).", "UppASD, classical Heisenberg Monte Carlo temperature scan with the model's ground state and spin waves (6 spins and 10,302 couplings per cell, supercells of some thousands of spins): 6.7 min on 2 vCPUs (AMD EPYC).", "Together these used 37 vCPU-minutes."]}}